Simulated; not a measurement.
{"formula": "CaTiO3", "space_group": "Imma", "property": "dielectric response", "method": {"name": "r²SCAN perturbation theory, at 0 K", "program": "dft", "known_error": "In our tests against measurements, in r²SCAN, electronic permittivities over 5, in transition metals' compounds, were typically 16% too high (12 crystals)."}, "notes": ["The indices and the reflectance, at normal incidence, hold well below the gap and above the vibrations, and the polarisability is by Clausius and Mossotti's relation. A single permittivity is a mean over directions, and the single index and the reflectance follow from the mean electronic permittivity. The principal indices are listed lowest first, and the birefringence is their spread.", "Tensors have x along a and y in the plane of a and b, and a Born tensor is that of the atom at its site's listed position, with a row for each direction of the field. An element's sites are numbered in the structure's order.", "The listed frequencies are harmonic, at Γ and transverse, with each degenerate set given once, and a negative one is imaginary. Stability away from Γ wasn't calculated.", "The remaining notes are on the crystal's structure and ground state.", "The gap in r²SCAN is typically 20 to 30% too narrow, by our tests."], "values": {"static_permittivity": null, "electronic_permittivity": 5.63, "ionic_permittivity": null, "refractive_index": 2.37, "principal_refractive_indices": [2.367, 2.372, 2.38], "birefringence": 0.012, "reflectance_below_the_gap": 0.166, "electronic_polarisability_Å3_per_formula_unit": 8.11, "static_permittivity_tensor": null, "electronic_permittivity_tensor": [[5.6, 0, 0], [0, 5.66, 0], [0, 0, 5.63]], "born_charges_e": [{"site": "Ca", "mean": 2.44, "tensor": [[2.44, 0, 0], [0, 2.36, 0], [0, 0, 2.53]]}, {"site": "Ti", "mean": 6.9, "tensor": [[6.82, 0, 0], [0, 6.95, -0.68], [0, 0.93, 6.92]]}, {"site": "O1", "mean": -3.12, "tensor": [[-1.81, 0, 0], [0, -5.42, 0], [0, 0, -2.12]]}, {"site": "O2", "mean": -3.11, "tensor": [[-3.72, 0, -1.79], [0, -1.94, 0], [-1.7, 0, -3.66]]}], "infrared_active_frequencies_cm-1": [-65, -26, 111, 175, 201, 247, 252, 350, 433, 443, 520, 521, 566], "permittivity_that_each_adds": null, "other_optical_frequencies_cm-1": [93, 98, 196, 203, 225, 272, 299, 430, 441, 461, 480, 511, 512, 831], "highest_polar_longitudinal_frequency_cm-1": 799}, "measured": ["Measured on CaTiO3 (Pnma): electronic permittivity 6 (300 K).", "Measured on CaTiO3 (perovskite, Pnma): refractive index 2.34 (at 589 nm).", "Measured on CaTiO3 (perovskite, Pnma): refractive index 2.38 (at 589 nm, single value).", "Measured on CaTiO3 (perovskite, orthorhombic, Pnma): size of the birefringence 0.002 (single crystal, at 589 nm).", "Measured on CaTiO3 (perovskite, Pnma): size of the birefringence 0.017 (at 589 nm)."], "structure": {"cell": {"a": 5.422, "b": 7.601, "c": 5.431}, "sites": [["Ca", "4e", 0, 0.25, 0.4881], ["Ti", "4a", 0, 0, 0], ["O", "4e", 0, 0.25, 0.9159], ["O", "8g", 0.25, 0.0456, 0.25]], "relaxed_in": "r²SCAN", "starting_structure": "a calculated one from the Materials Project"}, "ground_state": {"method": "r²SCAN", "program": "dft", "energy_above_hull_meV_per_atom": 12, "magnetic_order": "none"}, "notes_on_the_results": {"notes": ["The static permittivity is too unsure to count as a result. A vibration at Γ is imaginary, at 65i cm⁻¹, so in r²SCAN the crystal would distort, unless zero-point motion or heat holds it. The ions' response holds only at a minimum. Moving the atoms along the vibration at 65i cm⁻¹ would lower the space group to Ima2. From the electrons and the real vibrations alone, the static permittivity would be 21.4 along a, 8.42 along b and 197 along c, with a mean of 75.6. That leaves out a polar vibration that came out imaginary or at zero, so a real crystal's value may be far higher for a field along that vibration's dipole.", "The lowest optical vibration's kinetic energy is 53% O and 45% Ti, and the highest one's 100% O.", "By site, the lowest vibration's kinetic energy is 45% Ti, 32% O2 and 21% O1.", "The structure's symmetry forbids piezoelectricity.", "The remaining notes are on the crystal's structure and ground state.", "The crystal lies 12 meV per atom above another structure of this formula, a measured one (COD 1567488) in space group Pnma."]}, "run_times": {"this_property": ["r²SCAN DFPT Γ-point phonons, permittivity and Born charges with their ground state (10 atoms, 5×5×5 k-mesh, further k-points of its own for the field's response): 30 s on 16 vCPUs (Intel Xeon)."]}}